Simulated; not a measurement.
{"formula": "EuIn2As2", "space_group": "P6_3/mmc", "property": "a calculation that gave no result", "of": "relaxed structure and ground state", "method": {"name": "vdW-DF2", "program": "VASP 6.6.1", "in_general": "The crystal is relaxed with density functional theory in VASP, a plane-wave PAW code, using vdW-DF2, a nonlocal van der Waals functional, with spin. DFT starts from a learned potential's guess (PET-MAD or PET-OMat) where that lies near the starting structure, and from the starting structure too where the guess goes far. A few collinear magnetic orders are tried wherever a moment survives, and the relaxation keeps the starting symmetry unless such an order lowers it. All this is at 0 K, for perfectly ordered crystals, without zero-point energy, spin–orbit coupling or a Hubbard U. VASP gives the energies, forces and stresses, and our own optimiser moves the atoms and the cell, with the stress corrected for the finite cutoff."}, "notes": ["Its times may leave out other runs that it had begun."], "structure": {"relaxed_in": null, "starting_structure": "a measured one from the Crystallography Open Database", "before_relaxation": {"space_group": "P6_3/mmc", "cell": {"a": 4.207, "c": 17.889}, "sites": [["Eu", "2a", 0, 0, 0], ["In", "4f", "1/3", "2/3", 0.1727], ["As", "4f", "1/3", "2/3", 0.6075]]}}, "notes_on_the_results": {"notes": ["The electrons did not reach self-consistency."]}, "run_times": {"this_calculation": ["VASP, vdW-DF2 single point, 7 runs (10 atoms, spin-polarised): from 83 s (16 k-points, light settings) to 12 min (324 k-points) on 16 vCPUs, summing to 46 min.", "VASP, vdW-DF2 single point, 5 runs (20 atoms, spin-polarised): from 10 min (49 k-points, light settings) to 38 min (162 k-points) on 32 vCPUs (AMD EPYC), summing to 1.7 h.", "The learned potential PET-OMat, finite-difference Hessian to precondition DFT's relaxation (10 atoms): 12 s on 4 vCPUs (Intel Xeon).", "VASP, vdW-DF2 relaxation (10 atoms, 98 k-points, spin-polarised, 4 steps): 12 min on 16 vCPUs (AMD EPYC).", "VASP, vdW-DF2 single point with band energies, with its SCF unconverged, 2 runs (10 atoms, 324 k-points, spin-polarised): 17 to 83 min each on 16 vCPUs.", "VASP, check of an input that wasn't run, unfinished: 1 s on 16 vCPUs (AMD EPYC).", "Together these used 97 vCPU-hours."]}}